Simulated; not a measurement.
{"formula": "GdTe2", "space_group": "P4/nmm", "property": "surface energy and work function", "of": {"face": "(1 1 1)", "termination": "Gd, with Te at 0.29 Å beneath it as cut"}, "method": {"name": "r²SCAN+rVV10 on a slab", "program": "dft", "known_error": "In our r²SCAN tests on four faces of Fe and Ni, work functions were 0.25 to 1.0 eV too low, and Fe's mean surface energy matched measurement; other magnets' are untested."}, "notes": ["The slab was started in the crystal's magnetic order, and no other was tried at the face.", "The surface stress is rough: in our test on one face of a metal, it went from 0.8 to 1.9 N/m with the mesh and the thickness.", "The moments are sizes, for each element's outermost atoms, however deep those lie. Each is within a sphere whose radius is about 0.4 of its atom's shortest bond, so a change in that bond at the face changes the value by that alone.", "The cut breaks 13.5 Gd–Te (3.26 to 3.28 Å) and 3.4 Te–Te (3.14 Å) bonds per nm², for the two new faces together.", "The values leave out spin–orbit coupling."], "caution": "Some of these results are doubtful; see the notes after them.", "values": {"surface_energy_J_per_m2": 0.53, "work_function_eV": 4.43, "tensile_surface_stress_averaged_over_directions_N_per_m": 1.7, "outer_atoms_move_out_from_slab_middle_A": {"Gd": -0.33}, "moment_within_spheres_of_topmost_atoms_μB": {"Gd": 7.03}, "their_moment_within_spheres_in_the_crystal_μB": {"Gd": 7.05}}, "structure": {"origin_choice": 2, "cell": {"a": 4.439, "c": 8.918}, "sites": [["Gd", "2c", 0.25, 0.25, 0.2715], ["Te", "2a", 0.75, 0.25, 0], ["Te", "2c", 0.25, 0.25, 0.6299]], "relaxed_in": "r²SCAN+rVV10", "starting_structure": "a calculated one from the Materials Project", "slab": {"atoms": 48, "thickness_A": 11.8, "surface_cell": {"a": 9.96, "b": 12.55, "gamma": 108.4}}}, "ground_state": {"method": "r²SCAN+rVV10", "program": "dft", "energy_above_hull_meV_per_atom": 6, "magnetic_order": "antiferromagnetic", "kind_of_order_is_decided_in_this_method": false}, "notes_on_the_results": {"notes": ["The final run, on a finer mesh than the relaxation's, leaves forces of up to 0.13 eV/Å, so the moves are rough.", "The slab is bare and stoichiometric. A learned potential (PET-OMat, with Tb for Gd) chose its cut and starting positions, from which r²SCAN+rVV10 relaxed it, with its middle held. A reconstruction may have been missed, and no other thickness was tried.", "The remaining notes are on the crystal's structure and ground state.", "The magnetic order is undecided, since the lowest states are too close to rank with confidence.", "r²SCAN+rVV10 can choose the wrong magnetic order in a metal."]}, "run_times": {"this_property": ["The learned potential PET-OMat, first guess at the structure, which DFT may not use (12 atoms): 9 s on 4 vCPUs (AMD EPYC).", "The learned potential PET-OMat, screening and relaxations of candidate slabs, 3 runs (at most 96 atoms): from 31 s (1 face) to 3.0 min (12 faces) on 16 vCPUs (AMD EPYC), summing to 4.3 min.", "r²SCAN+rVV10 relaxation in a fixed cell, 4 runs (spin-polarised, cell with vacuum): from 56 s (24 atoms, 45 k-points, 5 steps) to 7.4 min (48 atoms, 20 k-points, 6 steps) on 16 vCPUs (AMD EPYC), summing to 14 min.", "r²SCAN+rVV10 single point, 8 runs (spin-polarised): from 62 s (12 atoms, 728 k-points) to 8.1 min (48 atoms, 42 k-points, cell with vacuum) on 16 vCPUs, summing to 22 min.", "r²SCAN+rVV10 single point with band energies (48 atoms, 42 k-points, bands at 17 k-points, spin-polarised, cell with vacuum): 8.8 min on 16 vCPUs (AMD EPYC).", "Together these used 13 vCPU-hours.", "These runs were for 4 cuts of its faces together."]}}